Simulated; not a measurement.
{"formula": "Cs2LaPrSe4", "space_group": "P2/m", "property": "band gap", "method": {"name": "HSE06, without phonons or spin–orbit coupling", "program": "our DFT code", "known_error": "In our tests on six semiconductors with 4f electrons in the core, HSE06's gap was narrower than the measured one, mostly an edge of absorption, by 0.35 eV on average and by up to 0.6."}, "notes": ["Real 4f levels can lie within the gap, and absorb light below it.", "Coordinates of k are in the reciprocal axes of the conventional cell.", "The remaining notes are on the crystal's structure and ground state.", "Pr is calculated as trivalent, with its 4f electrons held in the core, so their moment and levels are left out. Its PAW file is pslibrary's, regenerated with an added f projector that was set by agreement with VASP."], "structure": {"cell": {"a": 7.655, "b": 4.419, "c": 8.716, "beta": 107.02}, "sites": [["Cs", "1a", 0, 0, 0], ["Cs", "1e", 0.5, 0.5, 0], ["La", "1f", 0, 0.5, 0.5], ["Pr", "1g", 0.5, 0, 0.5], ["Se", "2m", 0.2333, 0, 0.6936], ["Se", "2n", 0.2708, 0.5, 0.3066]], "relaxed_in": "r²SCAN+rVV10", "starting_structure": "a calculated one from the Alexandria database"}, "values": {"band_gap_eV": 2.73, "gap_type": "direct", "valence_top_at": "Γ", "conduction_bottom_at": "Γ", "least_direct_gap_eV": 2.73}, "ground_state": {"method": "r²SCAN+rVV10", "program": "our DFT code", "energy_above_hull_meV_per_atom": 1, "band_gap_eV": 2.27, "magnetic_order_without_4f_moments": "none"}, "notes_on_the_results": {"notes": ["The conduction bands are as low at the zone-boundary point k = (0.5, 0.5, −0.5), to within 0.01 eV."]}, "run_times": {"this_property": ["Our DFT code, HSE06 single point with band energies (8 atoms, 45 k-points, bands at 6 k-points): 3.0 min on 16 vCPUs (Intel Xeon)."]}}